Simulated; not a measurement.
{"formula": "LiBaTe2", "space_group": "P4/nmm", "property": "orbital make-up of the electronic states", "method": {"name": "r²SCAN+rVV10, with Löwdin's projections of the states", "program": "our DFT code", "known_error": "In our tests on 61 crystals, our DFT code and VASP agreed within 0.05 eV on a centre and 1 point on a share nine times in ten, but another choice of orbitals often changes a share by 10 to 60% of itself, and typically moves a centre by 0.1 eV, or by 0.3 for an early metal's d and 0.7 for a metal's p."}, "notes": ["Our DFT code projects the states on free atoms' orbitals, made orthogonal by Löwdin's method, and our own script averages over energy, so counts and shares are approximate.", "A shell's centre is the mean energy of the middle 80% of its filled states, over all its element's atoms, and its marks are the means around their 10% and 90% points. Its count includes its share of the bonds, so a formally empty shell has one too.", "Energies are from the Fermi level, and states are counted down to −17 eV. A shell may have gaps between its marks, so its centre is a mean and needn't be a level. Weight in a distant band can pull a mark far out, and the centre too.", "Densities of states are of both spins, and are converged to about 5%, except beside narrow peaks and in dips. Those at the Fermi level are averaged over about 0.1 eV, so beside a steep edge they take in its tail.", "The rest of the states lies in shells that aren't named, such as most elements' outer s, or in no orbital, as between the atoms. Most metals' empty p shells aren't projected on, so their neighbours' counts and shares take in part of that weight.", "The empty d shell of Ba is projected on for the shares, and not for the counts.", "The d shell of Ba is wide enough to take in part of the neighbours' states, so its weight at the Fermi level can be too high.", "These states are calculated without spin–orbit coupling, which would split Ba 5p and Te 5p."], "values": {"filled_shells": {"Ba 5p": {"electrons_per_atom": 6.0, "centre_eV": -14.47, "lower_mark_eV": -14.7, "upper_mark_eV": -13.9}, "Te 5s": {"electrons_per_atom": 1.9, "centre_eV": -11.56, "lower_mark_eV": -12.5, "upper_mark_eV": -9.9}, "Te 5p": {"electrons_per_atom": 5.0, "centre_eV": -3.22, "lower_mark_eV": -4.5, "upper_mark_eV": -1.9}}, "states_at_the_fermi_level_per_eV_per_atom": 0.12, "mean_states_per_eV_per_atom_in_ranges_from_the_fermi_level": {"−1.5 to 0 eV": 0.11, "−0.3 to 0 eV": 0.12, "0 to 0.3 eV": 0.12, "0 to 1.5 eV": 0.25}, "shares_at_the_fermi_level_percent": {"Te 5p": 79, "Ba 5d": 14, "Te 5s": 3, "the rest": 4}, "states_at_the_fermi_level_per_eV_per_atom_of_its_element": {"Ba 5d": 0.066, "Te 5s": 0.007, "Te 5p": 0.19}}, "structure": {"origin_choice": 2, "cell": {"a": 4.697, "c": 11.368}, "sites": [["Li", "2a", 0.75, 0.25, 0], ["Ba", "2c", 0.25, 0.25, 0.2747], ["Te", "2b", 0.75, 0.25, 0.5], ["Te", "2c", 0.25, 0.25, 0.862]], "relaxed_in": "r²SCAN+rVV10", "starting_structure": "a calculated one from the Alexandria database"}, "ground_state": {"method": "r²SCAN+rVV10", "program": "our DFT code", "energy_above_hull_meV_per_atom": 41, "magnetic_order": "none"}, "notes_on_the_results": {"notes": ["Within 1.5 eV of the Fermi level the density of states, per eV and atom and averaged over about 0.1 eV, is highest (0.53) at the upper end of that range. Within 1.5 eV of the Fermi level it is lowest (0.11) at −0.90 eV."]}, "run_times": {"this_property": ["Our DFT code, r²SCAN+rVV10 single point with density of states, 2 runs (8 atoms, 192 k-points, 1,176-point k-mesh for the density of states): 23 to 26 s each on 16 vCPUs (Intel Xeon).", "Of these, the runs added for the analysis of the shells (methods run: r²SCAN+rVV10) used 6.9 vCPU-minutes.", "Of these, the runs added for the analysis of the Fermi level (methods run: r²SCAN+rVV10) used 6.1 vCPU-minutes.", "A calculation may also rest on runs that weren't added for it."]}}